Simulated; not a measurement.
{"property": "core-level binding energies and their shifts (XPS)", "surface": "amorphous SiO₂ with 4.1 Si–CH₃ per nm²", "species": "HfF4 (hafnium tetrafluoride), adsorbed whole. Its Hf is bonded to 2 O of the surface.", "structure_from": "r²SCAN+rVV10 in our DFT code relaxed it, after a search with a learned potential. It's the lowest structure found in which the adsorbate stays whole, and its reactions, which may lead lower, weren't searched for. In that functional it lies at -1.01 eV from the clean slab and the free adsorbate.", "series": ["Core levels after adsorption of compounds of Hf on amorphous SiO₂ with 4.1 Si–CH₃ per nm², changing the ligands", "Core levels after adsorption of the compounds MF4 on amorphous SiO₂ with 4.1 Si–CH₃ per nm², changing the central atom M", "Core levels after adsorption of HfF4 on the metals, nitrides and oxides that meet in selective deposition, changing the surface", "Core levels after adsorption of HfF4 on amorphous SiO₂, changing how the surface is ended"], "slab": "The slab was cut from a glass that the learned potential PET-MAD-S 1.6 quenched from the melt, and that r²SCAN+rVV10 relaxed to zero stress. Its lower part is held, and the cut bonds there are capped with H or OH. That potential chose which silanols to condense, and annealed the top, and r²SCAN+rVV10 then chose among several forms. CH₃ took the place of every silanol's OH, and one Si bears two. Here its cell has 54 O, 29 Si, 24 H, 6 C, Hf and 4 F in all, on 1.45 nm², which makes 0.69 of the added species per nm². This is one patch of 1.5 nm² of one glass, whose sites differ from each other and from other patches'. It has strained small rings, and hollows about 5 Å deep. Its CH₃ are crowded, so taking one off can also release strain.", "definition": "A binding energy is the energy that takes one electron out of that atom's core shell, with the other electrons relaxed and the nuclei held, as in the main line of an X-ray photoelectron spectrum (XPS). It counts from the clean face's vacuum level, with the substrate's own lines held where they are on the clean face, as spectra are aligned in practice. A measured spectrum counts from the sample's Fermi level, and so lies several eV lower, so it's the distances between the lines here, the substrate's included, that compare with one. A shift is this line less the other, so that a positive one is a higher binding energy. Its initial-state part is the change in the depth of the shell's Kohn–Sham level without a hole, and its final-state part is the rest, which is negative where the hole is better screened. Satellites, multiplets and vibrations are left out.", "method": "Plane-wave PAW DFT in VASP 6.6.1, in r²SCAN, HSE06 and PBEsol, all on that one structure, with a cutoff of 450 eV, real-space projectors, Gaussian smearing of 0.05 eV, the Γ point, and the Coulomb kernel cut off across the vacuum. The PAW files are O, Si_GW, H, C, Hf_sv_GW and F. Each energy is the difference of two self-consistent total energies, with and without the hole (ΔSCF). The hole is spherical and has no spin, and the rest of the core is frozen. The runs have no spin. The electron leaves the slab. Our own classical correction turns the thin slab, with a hole in every cell, into a thick solid with one hole. It treats the hole as a charge in a layered dielectric (after Komsa and Pasquarello, Phys. Rev. Lett. 110, 095505, 2013), whose permittivity is the slab's own answer to a field in r²SCAN. With a hole the bands' fillings are held, with few or no empty bands, so VASP's warnings of too few bands and of their order are expected. The energy is minimised until a step gains under 3 meV, or for at most 16 steps (twice, if those still gain over 30), in PBEsol from the ground state's orbitals, and then in each other functional from the last one's. That aims at the state which grows out of the ground state, though where the hole pulls an empty level down, electrons can drift into it. Charges are Bader's, from critic2, and count the hole's own. They're only a rough guide to a shift, since a hole makes its atom's basin swell, and the border between two atoms of one element moves easily. So a species' gain of Bader electrons overstates what the hole draws from the slab, most of all where its atom is bonded to the surface. A bond here is a distance within about 0.4 Å of the sum of two covalent radii.", "scale": "The calculation gives only differences, so each functional is made to match one measured line of each element, which no shift depends on: Hf 4f7/2 at 14.2 eV from the Fermi level in hafnium (as given by the X-Ray Data Booklet), with HSE06 made to match r²SCAN on HfCl4 gas instead; F 1s at 694.31 eV in HF gas (as given by Beach, 1985); O 1s at 539.9 eV in H2O gas (as given by Ozaki et al., 2016); Si 2p3/2 at 107.1 eV in SiH4 gas (our estimate from the 107.3 eV that Ozaki et al., 2016 give for Si 2p, which we take for the doublet's centre). ", "known_errors": "Our lab check was on OH, water and small molecules on oxides, half of them on TiO₂. r²SCAN missed 14 measured shifts between two lines of one element in one sample by 0.30 eV on average, or 11% of their mean size (HSE06 by 0.31 eV and PBEsol by 0.29 eV), and by 1.1 at most, and had the right sign in 14 of the 14 of 0.2 eV or more. It missed 4 distances between lines of unlike elements by 0.34 eV on average, or 0.16% (HSE06 by 0.26 eV and PBEsol by 0.53 eV), and by 0.5 at most. That met our own marks. It had no case like this one, with such a species on this sort of substrate, so these values' errors may be larger. A transition metal's own line in a compound is less sure: r²SCAN missed 6 measured shifts of Ti, Cr, Fe and Co between gases by 0.45 eV on average, or 18% (HSE06 by 0.30 eV). The scale of Hf is set in a metallic crystal, and carries over to other materials less well. On such scales r²SCAN's binding energies of gases were off from measurements by -0.1 to +0.1 eV for Sn, -1.2 to -0.3 eV for Ti, -1.1 to -0.3 eV for Cr, +0.3 to +0.4 eV for Fe and +0.2 to +0.9 eV for Co (at most 0.3%), and no other element was tested. A distance between such a line and another element's has that error too, and shifts between like compounds should be surer. On the molecules by which we chose the PAW files, r²SCAN's shifts differed on average from those of all-electron PySCF, whose whole core relaxes, by 0.04 eV for Hf (2%; 3 molecules; 0.25 eV in the final-state part alone), 0.03 eV for F (3%; 8 molecules; 0.01 eV in the final-state part alone), 0.03 eV for O (2%; 8 molecules; 0.05 eV in the final-state part alone) and 0.18 eV for Si (7%; 6 molecules; 0.11 eV in the final-state part alone). In tests on a few insulators and semiconductors, a line moved by 0.03 eV on average and 0.16 at most with the holes twice as far apart, at the same coverage (21 holes, in PBEsol); by 0.03 eV on average and 0.10 at most with a thicker slab (9 holes, in PBEsol); by 0.01 eV on average and 0.08 at most with a finer k-mesh (15 holes, in PBEsol); by 0.03 eV on average and 0.13 at most with a cutoff of 600 eV and exact projectors (9 holes, in r²SCAN). Between our thin slabs of one compound, the distance of the substrate's own lines from each other varies by up to about 0.4 eV (0.7 in SrTiO₃). No shift of a surface species from a free molecule was checked against measurements, and such a one also has the error of the face's vacuum level. The lines are for this coverage, and include the field of the species in the other cells. In three PBEsol tests outside metals, a quarter of the coverage moved a line by 0.14 to 0.37 eV, or 14 to 27% of the species' change to the vacuum level. A line also depends on its structure: bonds 0.02 Å shorter moved one molecule's Hf 4f by 0.22 eV.", "substrate": {"about": "Its own lines are of a hole on one atom near the clean slab's middle, which is only 5 Å under its outermost atoms, moved by their initial-state shifts to the mean of that element's atoms there.", "binding_energy_eV": {"Si 2p3/2": {"r²SCAN": 108.09, "HSE06": 108.1, "PBEsol": 107.83}, "O 1s": {"r²SCAN": 537.34, "HSE06": 537.28, "PBEsol": 537.31}}, "standard_deviation_of_those_atoms'_levels_in_r²SCAN_eV": {"Si": 0.22, "O": 0.18}, "electronic_permittivity_in_the_slab's_middle_in_r²SCAN": 2.3, "change_of_the_vacuum_level_from_the_clean_face's_in_r²SCAN_eV": 0.84}, "lines": [{"line": "Hf 4f7/2", "atom": "Hf1", "which_is": "Hf in HfF4, bonded to 4 F, and to 2 O of the surface", "atoms_like_it_with_itself": 1, "bond_lengths_ang": {"F": [1.9, 1.9, 1.94, 1.94], "surface O": [2.4, 2.44]}, "height_over_the_clean_face's_outermost_heavy_atom_ang": -0.1, "binding_energy_eV": {"r²SCAN": 22.37, "HSE06": 22.42, "PBEsol": 21.94}, "shifts": [{"from": "free HfF4's Hf bonded to 4 F", "eV": {"r²SCAN": -2.84, "HSE06": -2.86, "PBEsol": -2.91}, "initial-state_part_in_r²SCAN_eV": -1.67, "final-state_part_in_r²SCAN_eV": -1.17}], "in_r²SCAN": {"bader_charge_without_and_with_the_hole_e": [2.72, 2.98], "species'_gain_of_bader_electrons_with_the_hole": 0.17, "correction_for_the_hole's_images_already_included_eV": 2.34}}, {"line": "F 1s", "atom": "F2", "which_is": "F in HfF4, bonded to Hf", "atoms_like_it_with_itself": 2, "bond_lengths_ang": {"Hf": [1.94]}, "height_over_the_clean_face's_outermost_heavy_atom_ang": 1.0, "binding_energy_eV": {"r²SCAN": 689.29, "HSE06": 689.25, "PBEsol": 689.28}, "shifts": [{"from": "free HfF4's F bonded to Hf", "eV": {"r²SCAN": -3.3, "HSE06": -3.35, "PBEsol": -3.34}, "initial-state_part_in_r²SCAN_eV": -2.35, "final-state_part_in_r²SCAN_eV": -0.95}], "in_r²SCAN": {"bader_charge_without_and_with_the_hole_e": [-0.73, 0.04], "species'_gain_of_bader_electrons_with_the_hole": 0.09, "correction_for_the_hole's_images_already_included_eV": 2.41}}, {"line": "F 1s", "atom": "F3", "which_is": "F in HfF4, bonded to Hf", "atoms_like_it_with_itself": 2, "bond_lengths_ang": {"Hf": [1.9]}, "height_over_the_clean_face's_outermost_heavy_atom_ang": 1.1, "binding_energy_eV": {"r²SCAN": 689.8, "HSE06": 689.78, "PBEsol": 689.81}, "shifts": [{"from": "free HfF4's F bonded to Hf", "eV": {"r²SCAN": -2.79, "HSE06": -2.82, "PBEsol": -2.81}, "initial-state_part_in_r²SCAN_eV": -1.92, "final-state_part_in_r²SCAN_eV": -0.87}], "in_r²SCAN": {"bader_charge_without_and_with_the_hole_e": [-0.69, 0.06], "species'_gain_of_bader_electrons_with_the_hole": 0.1, "range_of_the_like_atoms'_initial-state_shifts_from_this_one_eV": [0.0, 0.26], "correction_for_the_hole's_images_already_included_eV": 2.44}}, {"line": "O 1s", "atom": "O4", "which_is": "surface O bonded to 2 Si, and to Hf of the species", "atoms_like_it_with_itself": 2, "bond_lengths_ang": {"Si": [1.64, 1.64], "species Hf": [2.4]}, "height_over_the_clean_face's_outermost_heavy_atom_ang": -1.4, "binding_energy_eV": {"r²SCAN": 537.62, "HSE06": 537.61, "PBEsol": 537.59}, "shifts": [{"from": "the substrate's own line", "eV": {"r²SCAN": 0.29, "HSE06": 0.33, "PBEsol": 0.28}, "initial-state_part_in_r²SCAN_eV": 0.3, "final-state_part_in_r²SCAN_eV": -0.01}], "in_r²SCAN": {"bader_charge_without_and_with_the_hole_e": [-1.61, -0.93], "range_of_the_like_atoms'_initial-state_shifts_from_this_one_eV": [0.0, 0.18], "correction_for_the_hole's_images_already_included_eV": 2.22}}], "agreement_of_the_functionals": {"shifts_whose_sign_they_agree_on": 4, "shifts_whose_sign_they_disagree_on": 0, "their_mean_span": "0.05 eV, or 2% of the shifts' mean size"}, "clean_face's_top_atoms'_binding_energies_in_r²SCAN_eV": ["O bonded to 2 Si, 1.6 Å deep: 537.11"], "structure": {"about": "In Å, with z along the outward normal. The atoms with lines are numbered, and the rest of the species and the slab's nearest atoms follow.", "cell_ang": [[12.048, 0.0, 0.0], [-0.184, 12.041, 0.0], [0.0, 0.0, 22.0]], "atoms": ["Hf1 0.00 0.00 0.00", "F2 1.28 -0.99 1.07", "F3 -0.15 1.44 1.23", "O4 1.99 -0.12 -1.33", "F -1.69 -0.86 0.18", "F -0.32 1.11 -1.56", "Si 1.94 -1.63 -1.95", "Si 3.15 1.03 -1.44", "O 0.41 -1.94 -1.41", "H 8.13 -0.12 -0.50", "O 4.50 0.12 -1.53", "H 1.97 2.44 0.16", "O 2.81 1.89 -2.81", "O 1.84 -1.55 -3.59", "C 2.95 1.95 0.13", "H 2.96 1.21 0.94", "H 3.08 -2.79 -0.19", "C 3.15 -2.82 -1.28", "O -1.75 -3.31 -1.47", "O -1.35 -1.22 -3.13", "Si -0.72 -2.52 -2.42", "O -2.29 1.16 -4.16", "H 4.17 -2.61 -1.60", "O 3.71 0.05 -4.31", "C 7.07 0.02 -0.31"]}, "run_times": ["the ground state of a slab in VASP, in PBEsol and then r²SCAN and then HSE06, with its answer to a field (118 atoms): 1,065 s on 16 vCPUs (AMD EPYC).", "a core hole of a slab in VASP, in PBEsol and then r²SCAN and then HSE06, 4 runs (118 atoms): 622 to 725 s each on 16 vCPUs (AMD EPYC, Intel Xeon)."]}